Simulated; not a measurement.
{"formula": "PrGaO3", "space_group": "Pnma", "property": "electronic permittivity and Born charges", "method": {"name": "HSE06 perturbation theory, with the ions held, on the structure from r²SCAN", "program": "our DFT code", "known_error": "In our tests of HSE06 on 19 crystals without moments, the electronic permittivity was typically 2% from the measured one, and at worst 35% too low, but no tested crystal had 4f in the core."}, "notes": ["The indices and the reflectance, at normal incidence, hold well below the gap and above the vibrations, and the polarisability is by Clausius and Mossotti's relation. A single permittivity is a mean over directions, and the single index and the reflectance follow from the mean electronic permittivity. The principal indices are listed lowest first, and the birefringence is their spread.", "Tensors have x along a and y in the plane of a and b, and a Born tensor is that of the atom at its site's listed position, with a row for each direction of the field. An element's sites are numbered in the structure's order.", "The structure's stability wasn't tested in HSE06.", "The remaining notes are on the crystal's structure and ground state.", "Pr is calculated as trivalent, with its 4f electrons held in the core, so their moment and levels are left out. Its PAW file is pslibrary's, regenerated with an added f projector that was set by agreement with VASP.", "Pr's filled 4f level can really lie above the anions' bands, and narrow the gap greatly.", "The gap in r²SCAN is usually too narrow, unless a real 4f level lies inside it."], "caution": "Some of these results are doubtful; see the notes after them.", "values": {"electronic_permittivity": 4.3, "refractive_index": 2.07, "principal_refractive_indices": [2.056, 2.07, 2.092], "birefringence": 0.035, "reflectance_below_the_gap": 0.122, "electronic_polarisability_Å3_per_formula_unit": 7.31, "electronic_permittivity_tensor": [[4.28, 0, 0], [0, 4.23, 0], [0, 0, 4.37]], "born_charges_e": [{"site": "Pr", "mean": 4.09, "tensor": [[4.07, 0, 0.05], [0, 3.92, 0], [0.21, 0, 4.27]]}, {"site": "Ga", "mean": 3.35, "tensor": [[3.32, -0.09, 0.11], [-0.01, 3.38, 0.12], [0.04, 0.02, 3.36]]}, {"site": "O1", "mean": -2.48, "tensor": [[-2.22, 0, -0.16], [0, -2.71, 0], [-0.22, 0, -2.51]]}, {"site": "O2", "mean": -2.48, "tensor": [[-2.59, 0.05, 0.19], [0.08, -2.29, -0.06], [0.17, -0.09, -2.56]]}]}, "structure": {"cell": {"a": 5.505, "b": 7.757, "c": 5.477}, "sites": [["Pr", "4c", 0.0358, 0.25, 0.4913], ["Ga", "4a", 0, 0, 0], ["O", "4c", 0.4863, 0.25, 0.5746], ["O", "8d", 0.2178, 0.5403, 0.7187]], "relaxed_in": "r²SCAN", "starting_structure": "a calculated one from the Materials Project"}, "ground_state": {"method": "r²SCAN", "program": "our DFT code", "energy_above_hull_meV_per_atom": 0, "magnetic_order_without_4f_moments": "none"}, "notes_on_the_results": {"notes": ["The field's k-mesh was a little too coarse. So HSE06's response is corrected by two thirds of the change that r²SCAN shows from that mesh to a converged one, since HSE06's electronic permittivity changed by about that share in our tests. Uncorrected, the mean electronic permittivity is 4.28.", "The remaining notes are on the crystal's structure and ground state.", "Only estimates put some other structures of this formula higher, so one may still be lower. They rest partly on a stored DFT result in VASP's r²SCAN, shifted by a fit to the scale of our DFT code's r²SCAN, and partly on structures that a learned potential relaxed, and DFT didn't."]}, "run_times": {"this_property": ["Our DFT code, HSE06 single point (20 atoms, 18 k-points): 36 s on 16 vCPUs (AMD EPYC).", "Our DFT code, HSE06 DFPT permittivity and Born charges with their ground state (20 atoms, 18 k-points): 7.6 min on 16 vCPUs (AMD EPYC).", "Our DFT code, r²SCAN DFPT permittivity and Born charges with their ground state, 2 runs (20 atoms): 43 s (18 k-points) and 2.8 min (36 k-points, 144-point k-mesh for the field's response in a reduced basis) on 16 vCPUs.", "Together these used 3.1 vCPU-hours."]}}